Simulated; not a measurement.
{"material": "amorphous Dy₀.₆Ga₀.₄O₁.₅ on 4H-SiC", "family": "amorphous insulators on GaN and silicon carbide", "design": {"channel": "4H-SiC", "host": "Dy", "guest": "Ga", "share": 0.4, "nitrogen": 0}, "what": "one periodic stack of amorphous Dy₀.₆Ga₀.₄O₁.₅ and 4H-SiC(0001), with two interfaces", "formula": "Dy24Ga16C120H24O72Si120", "method": "Quenched from the melt with the learned potential PET-MAD, and partly relaxed in r²SCAN (our DFT code) with the channel's inner planes held. The barriers use this stack's line-up, HSE06 edges for the channel, and dielectric-dependent PBE0 edges for the vibrating glass. The channel is two mirrored halves, whose backs are capped with hydrogen and face each other across a gap.", "check_against_measurements": {"summary": "Barriers for holes were compared with 18 photoemission values from three groups, mostly of simple oxides on GaN. A change of insulator within one group's values was 0.63 eV off, against 1.03 eV for predicting no change, but among the metal oxides alone it was hardly better than predicting no change. Barriers for electrons failed the same check (1.6 eV off, no better than no change), and oxynitrides, the interface's own dipole and the other properties are unchecked.", "properties": {"barrier for holes": {"bar": "missed, with an error in a change of 0.63 eV, where 0.5 was allowed and predicting no change gives 1.03", "least_change_taken_as_resolved": "0.65 eV"}}, "failed": {"barrier for electrons": "an error in a change of 1.63 eV, against a bar of 0.50 and 1.60 for predicting no change"}}, "known_limit": "Against 12 measured cases on GaN and SiC, ten of this method's conduction edges were within about 0.8 eV, as often high as low. MgO's was about 3 eV too low, and that of an oxide of Al and Ti 1.5 eV too high. So a change in the barrier for electrons between insulators was no better than predicting none. Where our DFT code holds a lanthanide's 4f shell in the core, it uses pslibrary's PAW files with an added f projector. That projector was set by agreement with VASP, so a repeat in VASP isn't wholly independent.", "caveats": ["The learned potential treated Dy as Y. DFT has Dy with its 4f shell in the core, so the edges leave out any 4f levels.", "By our own rule, a cell is partly crystallised if its cations' strongest Bragg peak is over half a perfect crystal's. Glassy ones have 0.15 to 0.4 of it, and some lie between.", "The hybrid's gaps of these glasses can miss those of real films by about 2 eV either way. Silica's is 9.9 eV against a measured 8.9 (Afanas'ev and Stesmans, 2000), and MgO's barriers on GaN are 2.3 eV for holes and 0.1 for electrons, against a measured 1.2 and 2.8 (Supardan and colleagues, 2019)."], "quench_ps": 13.8, "partly_crystallised": false, "strongest_bragg_peak_of_the_cations": 0.374, "barriers_ev": {"electrons": -0.192, "holes": 2.391}, "r2scan_gap_at_one_k_point_ev": 2.447, "largest_force_left_ev_angstrom": 0.077, "structure_from_learned_potential": {"lattice_angstrom": [[9.228, 5.328, 0.0], [-9.228, 5.328, 0.0], [0.0, 0.0, 45.28]], "sites_fractional": [["Si", 0.9986, 0.5049, 0.607], ["Si", 0.1691, 0.8339, 0.6039], ["Si", 0.0028, 0.0016, 0.6045], ["Si", 0.1643, 0.333, 0.607], ["Si", 0.3336, 0.6687, 0.6058], ["Si", 0.3333, 0.1658, 0.6056], ["Si", 0.5009, 0.4997, 0.6056], ["Si", 0.6674, 0.8357, 0.6057], ["Si", 0.5013, 0.9988, 0.6057], ["Si", 0.6635, 0.33, 0.6053], ["Si", 0.8375, 0.6729, 0.6043], ["Si", 0.8376, 0.1706, 0.6051], ["C", 0.1673, 0.6669, 0.5914], ["C", 0.3362, 0.0007, 0.5913], ["C", 0.1681, 0.1686, 0.5915], ["C", 0.3332, 0.5006, 0.5928], ["C", 0.5007, 0.8336, 0.5915], ["C", 0.4988, 0.3326, 0.5914], ["C", 0.6677, 0.6691, 0.5919], ["C", 0.8347, 0.0011, 0.5915], ["C", 0.6673, 0.1655, 0.5918], ["C", 0.8307, 0.5008, 0.5919], ["C", 0.0035, 0.8359, 0.5904], ["C", 0.001, 0.3382, 0.5921], ["Si", 0.1667, 0.6662, 0.5497], ["Si", 0.334, 0.0001, 0.5496], ["Si", 0.167, 0.1673, 0.5499], ["Si", 0.3329, 0.4999, 0.5503], ["Si", 0.5001, 0.8334, 0.5497], ["Si", 0.4995, 0.3332, 0.5498], ["Si", 0.6667, 0.6671, 0.5498], ["Si", 0.8334, 0.0001, 0.5497], ["Si", 0.6666, 0.1663, 0.5498], ["Si", 0.8328, 0.4999, 0.55], ["Si", 0.0007, 0.8338, 0.5491], ["Si", 0.0003, 0.3345, 0.5502], ["C", 0.1667, 0.5, 0.5358], ["C", 0.3333, 0.8333, 0.5358], ["C", 0.1667, 1.0, 0.5358], ["C", 0.3333, 0.3333, 0.5358], ["C", 0.5, 0.6667, 0.5358], ["C", 0.5, 0.1667, 0.5358], ["C", 0.6667, 0.5, 0.5358], ["C", 0.8333, 0.8333, 0.5358], ["C", 0.6667, 1.0, 0.5358], ["C", 0.8333, 0.3333, 0.5358], ["C", 0.0, 0.6667, 0.5358], ["C", 0.0, 0.1667, 0.5358], ["Si", 0.1667, 0.5, 0.494], ["Si", 0.3333, 0.8333, 0.494], ["Si", 0.1667, 1.0, 0.494], ["Si", 0.3333, 0.3333, 0.494], ["Si", 0.5, 0.6667, 0.494], ["Si", 0.5, 0.1667, 0.494], ["Si", 0.6667, 0.5, 0.494], ["Si", 0.8333, 0.8333, 0.494], ["Si", 0.6667, 1.0, 0.494], ["Si", 0.8333, 0.3333, 0.494], ["Si", 0.0, 0.6667, 0.494], ["Si", 0.0, 0.1667, 0.494], ["C", 0.1667, 0.6667, 0.4801], ["C", 0.3333, 0.0, 0.4801], ["C", 0.1667, 0.1667, 0.4801], ["C", 0.3333, 0.5, 0.4801], ["C", 0.5, 0.8333, 0.4801], ["C", 0.5, 0.3333, 0.4801], ["C", 0.6667, 0.6667, 0.4801], ["C", 0.8333, 0.0, 0.4801], ["C", 0.6667, 0.1667, 0.4801], ["C", 0.8333, 0.5, 0.4801], ["C", 0.0, 0.8333, 0.4801], ["C", 0.0, 0.3333, 0.4801], ["Si", 0.1667, 0.6667, 0.4384], ["Si", 0.3333, 0.0, 0.4384], ["Si", 0.1667, 0.1667, 0.4384], ["Si", 0.3333, 0.5, 0.4384], ["Si", 0.5, 0.8333, 0.4384], ["Si", 0.5, 0.3333, 0.4384], ["Si", 0.6667, 0.6667, 0.4384], ["Si", 0.8333, 0.0, 0.4384], ["Si", 0.6667, 0.1667, 0.4384], ["Si", 0.8333, 0.5, 0.4384], ["Si", 0.0, 0.8333, 0.4384], ["Si", 0.0, 0.3333, 0.4384], ["C", 1.0, 0.5, 0.4246], ["C", 0.1667, 0.8333, 0.4246], ["C", 0.0, 0.0, 0.4246], ["C", 0.1667, 0.3333, 0.4246], ["C", 0.3333, 0.6667, 0.4246], ["C", 0.3333, 0.1667, 0.4246], ["C", 0.5, 0.5, 0.4246], ["C", 0.6667, 0.8333, 0.4246], ["C", 0.5, 1.0, 0.4246], ["C", 0.6667, 0.3333, 0.4246], ["C", 0.8333, 0.6667, 0.4246], ["C", 0.8333, 0.1667, 0.4246], ["Si", 1.0, 0.5, 0.3828], ["Si", 0.1667, 0.8333, 0.3828], ["Si", 0.0, 0.0, 0.3828], ["Si", 0.1667, 0.3333, 0.3828], ["Si", 0.3333, 0.6667, 0.3828], ["Si", 0.3333, 0.1667, 0.3828], ["Si", 0.5, 0.5, 0.3828], ["Si", 0.6667, 0.8333, 0.3828], ["Si", 0.5, 1.0, 0.3828], ["Si", 0.6667, 0.3333, 0.3828], ["Si", 0.8333, 0.6667, 0.3828], ["Si", 0.8333, 0.1667, 0.3828], ["C", 0.1667, 0.6667, 0.3689], ["C", 0.3333, 0.0, 0.3689], ["C", 0.1667, 0.1667, 0.3689], ["C", 0.3333, 0.5, 0.3689], ["C", 0.5, 0.8333, 0.3689], ["C", 0.5, 0.3333, 0.3689], ["C", 0.6667, 0.6667, 0.3689], ["C", 0.8333, 0.0, 0.3689], ["C", 0.6667, 0.1667, 0.3689], ["C", 0.8333, 0.5, 0.3689], ["C", 0.0, 0.8333, 0.3689], ["C", 0.0, 0.3333, 0.3689], ["H", 0.1667, 0.6667, 0.3452], ["H", 0.3333, 0.0, 0.3452], ["H", 0.1667, 0.1667, 0.3452], ["H", 0.3333, 0.5, 0.3452], ["H", 0.5, 0.8333, 0.3452], ["H", 0.5, 0.3333, 0.3452], ["H", 0.6667, 0.6667, 0.3452], ["H", 0.8333, 0.0, 0.3452], ["H", 0.6667, 0.1667, 0.3452], ["H", 0.8333, 0.5, 0.3452], ["H", 0.0, 0.8333, 0.3452], ["H", 0.0, 0.3333, 0.3452], ["Si", 0.0001, 0.4987, 0.002], ["Si", 0.1682, 0.8325, 0.9976], ["Si", 0.9973, 0.9949, 0.9995], ["Si", 0.1669, 0.3337, 0.0015], ["Si", 0.3354, 0.6683, 0.0029], ["Si", 0.3332, 0.1664, 0.9989], ["Si", 0.4983, 0.5019, 0.0006], ["Si", 0.6628, 0.8322, 0.9981], ["Si", 0.5011, 0.0012, 0.9969], ["Si", 0.6618, 0.3349, 0.9987], ["Si", 0.8354, 0.6646, 0.9994], ["Si", 0.8331, 0.1681, 0.9985], ["C", 0.1664, 0.6677, 0.0143], ["C", 0.3341, 0.9992, 0.0122], ["C", 0.1647, 0.1645, 0.013], ["C", 0.3316, 0.4996, 0.0153], ["C", 0.5013, 0.8368, 0.0135], ["C", 0.4975, 0.3334, 0.0139], ["C", 0.6689, 0.6686, 0.0131], ["C", 0.8315, 0.9995, 0.0124], ["C", 0.6658, 0.1679, 0.012], ["C", 0.8317, 0.4977, 0.0136], ["C", 0.0018, 0.8318, 0.0132], ["C", 0.9989, 0.3313, 0.0144], ["Si", 0.1666, 0.6675, 0.0559], ["Si", 0.3337, 0.9997, 0.0547], ["Si", 0.1664, 0.1661, 0.0554], ["Si", 0.333, 0.4997, 0.0564], ["Si", 0.5009, 0.8348, 0.0554], ["Si", 0.4996, 0.333, 0.0554], ["Si", 0.6675, 0.6675, 0.0551], ["Si", 0.8327, 0.9998, 0.0549], ["Si", 0.6661, 0.1666, 0.0547], ["Si", 0.8325, 0.4994, 0.0556], ["Si", 0.0006, 0.8331, 0.0552], ["Si", 0.9994, 0.3325, 0.056], ["C", 0.1667, 0.5, 0.0694], ["C", 0.3333, 0.8333, 0.0694], ["C", 0.1667, 1.0, 0.0694], ["C", 0.3333, 0.3333, 0.0694], ["C", 0.5, 0.6667, 0.0694], ["C", 0.5, 0.1667, 0.0694], ["C", 0.6667, 0.5, 0.0694], ["C", 0.8333, 0.8333, 0.0694], ["C", 0.6667, 1.0, 0.0694], ["C", 0.8333, 0.3333, 0.0694], ["C", 0.0, 0.6667, 0.0694], ["C", 0.0, 0.1667, 0.0694], ["Si", 0.1667, 0.5, 0.1112], ["Si", 0.3333, 0.8333, 0.1112], ["Si", 0.1667, 1.0, 0.1112], ["Si", 0.3333, 0.3333, 0.1112], ["Si", 0.5, 0.6667, 0.1112], ["Si", 0.5, 0.1667, 0.1112], ["Si", 0.6667, 0.5, 0.1112], ["Si", 0.8333, 0.8333, 0.1112], ["Si", 0.6667, 1.0, 0.1112], ["Si", 0.8333, 0.3333, 0.1112], ["Si", 0.0, 0.6667, 0.1112], ["Si", 0.0, 0.1667, 0.1112], ["C", 0.1667, 0.6667, 0.1251], ["C", 0.3333, 0.0, 0.1251], ["C", 0.1667, 0.1667, 0.1251], ["C", 0.3333, 0.5, 0.1251], ["C", 0.5, 0.8333, 0.1251], ["C", 0.5, 0.3333, 0.1251], ["C", 0.6667, 0.6667, 0.1251], ["C", 0.8333, 0.0, 0.1251], ["C", 0.6667, 0.1667, 0.1251], ["C", 0.8333, 0.5, 0.1251], ["C", 0.0, 0.8333, 0.1251], ["C", 0.0, 0.3333, 0.1251], ["Si", 0.1667, 0.6667, 0.1668], ["Si", 0.3333, 0.0, 0.1668], ["Si", 0.1667, 0.1667, 0.1668], ["Si", 0.3333, 0.5, 0.1668], ["Si", 0.5, 0.8333, 0.1668], ["Si", 0.5, 0.3333, 0.1668], ["Si", 0.6667, 0.6667, 0.1668], ["Si", 0.8333, 0.0, 0.1668], ["Si", 0.6667, 0.1667, 0.1668], ["Si", 0.8333, 0.5, 0.1668], ["Si", 0.0, 0.8333, 0.1668], ["Si", 0.0, 0.3333, 0.1668], ["C", 1.0, 0.5, 0.1806], ["C", 0.1667, 0.8333, 0.1806], ["C", 0.0, 0.0, 0.1806], ["C", 0.1667, 0.3333, 0.1806], ["C", 0.3333, 0.6667, 0.1806], ["C", 0.3333, 0.1667, 0.1806], ["C", 0.5, 0.5, 0.1806], ["C", 0.6667, 0.8333, 0.1806], ["C", 0.5, 1.0, 0.1806], ["C", 0.6667, 0.3333, 0.1806], ["C", 0.8333, 0.6667, 0.1806], ["C", 0.8333, 0.1667, 0.1806], ["Si", 1.0, 0.5, 0.2224], ["Si", 0.1667, 0.8333, 0.2224], ["Si", 0.0, 0.0, 0.2224], ["Si", 0.1667, 0.3333, 0.2224], ["Si", 0.3333, 0.6667, 0.2224], ["Si", 0.3333, 0.1667, 0.2224], ["Si", 0.5, 0.5, 0.2224], ["Si", 0.6667, 0.8333, 0.2224], ["Si", 0.5, 1.0, 0.2224], ["Si", 0.6667, 0.3333, 0.2224], ["Si", 0.8333, 0.6667, 0.2224], ["Si", 0.8333, 0.1667, 0.2224], ["C", 0.1667, 0.6667, 0.2364], ["C", 0.3333, 0.0, 0.2364], ["C", 0.1667, 0.1667, 0.2364], ["C", 0.3333, 0.5, 0.2364], ["C", 0.5, 0.8333, 0.2364], ["C", 0.5, 0.3333, 0.2364], ["C", 0.6667, 0.6667, 0.2364], ["C", 0.8333, 0.0, 0.2364], ["C", 0.6667, 0.1667, 0.2364], ["C", 0.8333, 0.5, 0.2364], ["C", 0.0, 0.8333, 0.2364], ["C", 0.0, 0.3333, 0.2364], ["H", 0.1667, 0.6667, 0.26], ["H", 0.3333, 0.0, 0.26], ["H", 0.1667, 0.1667, 0.26], ["H", 0.3333, 0.5, 0.26], ["H", 0.5, 0.8333, 0.26], ["H", 0.5, 0.3333, 0.26], ["H", 0.6667, 0.6667, 0.26], ["H", 0.8333, 0.0, 0.26], ["H", 0.6667, 0.1667, 0.26], ["H", 0.8333, 0.5, 0.26], ["H", 0.0, 0.8333, 0.26], ["H", 0.0, 0.3333, 0.26], ["O", 0.6552, 0.1121, 0.6935], ["Dy", 0.0044, 0.1482, 0.9349], ["O", 0.7506, 0.7211, 0.8531], ["O", 0.3478, 0.5004, 0.7156], ["O", 0.8488, 0.6612, 0.9632], ["Ga", 0.225, 0.4515, 0.7977], ["O", 0.0918, 0.3579, 0.7672], ["O", 0.1703, 0.8269, 0.9611], ["O", 0.6669, 0.8424, 0.6426], ["Ga", 0.4284, 0.0605, 0.7807], ["O", 0.613, 0.317, 0.8444], ["O", 0.0812, 0.6946, 0.8482], ["Ga", 0.6997, 0.0183, 0.6638], ["O", 0.6879, 0.6872, 0.6911], ["Dy", 0.7388, 0.528, 0.7392], ["O", 0.2461, 0.0647, 0.8599], ["O", 0.985, 0.7113, 0.7517], ["Dy", 0.2495, 0.0052, 0.9253], ["Dy", 0.4673, 0.3623, 0.9321], ["O", 0.5899, 0.9003, 0.7548], ["O", 0.88, 0.5487, 0.6975], ["O", 0.466, 0.8157, 0.6978], ["Dy", 0.2042, 0.8592, 0.7299], ["O", 0.0144, 0.8257, 0.9076], ["Dy", 0.4239, 0.6671, 0.7486], ["O", 0.2123, 0.2114, 0.9124], ["O", 0.1719, 0.6938, 0.6915], ["Dy", 0.7394, 0.9499, 0.8647], ["O", 0.5115, 0.5033, 0.6417], ["Ga", 0.6492, 0.973, 0.792], ["O", 0.2317, 0.6038, 0.8158], ["O", 0.8805, 0.3989, 0.8116], ["Dy", 0.4614, 0.6199, 0.6757], ["O", 0.4373, 0.0382, 0.7398], ["Dy", 0.1031, 0.7, 0.7968], ["O", 0.7371, 0.7334, 0.7622], ["O", 0.1638, 0.3414, 0.9641], ["Ga", 0.0188, 0.6785, 0.6675], ["O", 0.7029, 0.133, 0.8765], ["O", 0.4884, 0.1897, 0.9088], ["O", 0.1727, 0.8351, 0.6406], ["Dy", 0.5005, 0.1818, 0.6788], ["O", 0.8435, 0.1694, 0.6413], ["Dy", 0.7865, 0.7825, 0.933], ["O", 0.0595, 0.0417, 0.7548], ["Ga", 0.3345, 0.8281, 0.6672], ["O", 0.5754, 0.3767, 0.7059], ["Ga", 0.9039, 0.3127, 0.7775], ["Ga", 0.1797, 0.5086, 0.9495], ["Dy", 0.9899, 0.629, 0.93], ["O", 0.4087, 0.5151, 0.7826], ["O", 0.4873, 0.506, 0.9655], ["O", 0.1544, 0.3255, 0.6426], ["Ga", 0.7479, 0.7259, 0.8083], ["O", 0.0137, 0.4998, 0.9656], ["O", 0.5188, 0.7569, 0.8834], ["Dy", 0.6997, 0.5071, 0.6682], ["O", 0.8358, 0.9784, 0.9081], ["O", 0.5154, 0.2603, 0.785], ["Dy", 0.0391, 0.4965, 0.7194], ["O", 0.3357, 0.6644, 0.9665], ["O", 0.8405, 0.1785, 0.9618], ["O", 0.3313, 0.1665, 0.9629], ["O", 0.6916, 0.5312, 0.7989], ["O", 0.6493, 0.3392, 0.9625], ["Dy", 0.0135, 0.0854, 0.8014], ["Dy", 0.1837, 0.2681, 0.7276], ["O", 0.4117, 0.462, 0.8587], ["Ga", 0.0212, 0.1911, 0.6696], ["O", 0.5339, 0.0318, 0.8104], ["O", 0.3317, 0.1508, 0.6416], ["O", 0.8535, 0.6942, 0.6408], ["O", 0.1676, 0.1529, 0.6888], ["O", 0.2012, 0.6051, 0.9152], ["Dy", 0.8591, 0.3577, 0.8637], ["O", 0.8375, 0.1262, 0.7882], ["Dy", 0.0247, 0.8621, 0.8594], ["O", 0.6497, 0.8284, 0.9617], ["Dy", 0.4585, 0.3936, 0.8157], ["O", 0.9903, 0.9838, 0.9629], ["O", 0.5053, 0.991, 0.6429], ["Dy", 0.1848, 0.2488, 0.866], ["O", 0.0173, 0.8448, 0.6869], ["Ga", 0.5587, 0.9822, 0.7224], ["O", 0.5072, 0.0011, 0.9599], ["O", 0.8513, 0.418, 0.9081], ["Dy", 0.468, 0.0923, 0.8648], ["Dy", 0.2368, 0.6302, 0.8652], ["O", 0.8526, 0.0137, 0.6848], ["O", 0.0812, 0.3913, 0.8667], ["Dy", 0.4457, 0.8095, 0.9286], ["Ga", 0.6915, 0.3573, 0.8071], ["O", 0.6292, 0.5765, 0.9103], ["O", 0.353, 0.8975, 0.8972], ["O", 0.9919, 0.5245, 0.6423], ["O", 0.9548, 0.8436, 0.8049], ["Ga", 0.9337, 0.8484, 0.7603], ["O", 0.2397, 0.9193, 0.7833], ["O", 0.0358, 0.3075, 0.7027], ["O", 0.3102, 0.9757, 0.6871], ["O", 0.6825, 0.8578, 0.8161], ["Ga", 0.848, 0.8455, 0.673], ["Ga", 0.1685, 0.0094, 0.6654], ["O", 0.9733, 0.0528, 0.8494], ["O", 0.0083, 0.9994, 0.6408], ["O", 0.8419, 0.3963, 0.751], ["O", 0.2117, 0.283, 0.815], ["Ga", 0.5759, 0.6168, 0.8751], ["Dy", 0.6876, 0.2123, 0.9306], ["O", 0.2186, 0.6694, 0.7517], ["O", 0.6476, 0.3162, 0.6412], ["O", 0.3411, 0.6831, 0.6424]]}, "structure_after_r2scan": {"lattice_angstrom": [[9.228, 5.328, 0.0], [-9.228, 5.328, 0.0], [0.0, 0.0, 45.28]], "sites_fractional": [["Si", 0.9974, 0.5044, 0.607], ["Si", 0.1694, 0.8337, 0.604], ["Si", 0.0033, 0.0022, 0.6047], ["Si", 0.1641, 0.3324, 0.6073], ["Si", 0.3337, 0.6679, 0.6062], ["Si", 0.3326, 0.1653, 0.6058], ["Si", 0.5009, 0.4994, 0.6053], ["Si", 0.6669, 0.8348, 0.6059], ["Si", 0.501, 0.9979, 0.6058], ["Si", 0.6624, 0.3269, 0.6045], ["Si", 0.8377, 0.675, 0.604], ["Si", 0.837, 0.1695, 0.6053], ["C", 0.1672, 0.6662, 0.5917], ["C", 0.3361, 0.0006, 0.5916], ["C", 0.1681, 0.1686, 0.5916], ["C", 0.3329, 0.5001, 0.593], ["C", 0.5004, 0.8328, 0.5917], ["C", 0.4982, 0.3318, 0.5914], ["C", 0.6674, 0.6691, 0.5917], ["C", 0.8346, 0.0005, 0.5918], ["C", 0.6673, 0.1637, 0.5915], ["C", 0.8296, 0.5007, 0.5921], ["C", 0.0044, 0.8367, 0.5905], ["C", 0.0005, 0.3377, 0.5924], ["Si", 0.1668, 0.666, 0.5499], ["Si", 0.3341, 0.0001, 0.5497], ["Si", 0.1671, 0.1673, 0.5499], ["Si", 0.3327, 0.4997, 0.5504], ["Si", 0.5, 0.8332, 0.5499], ["Si", 0.4991, 0.3329, 0.5497], ["Si", 0.6666, 0.6672, 0.5497], ["Si", 0.8334, 0.9999, 0.5499], ["Si", 0.6666, 0.1657, 0.5497], ["Si", 0.8324, 0.4999, 0.5499], ["Si", 0.001, 0.8341, 0.5492], ["Si", 0.0002, 0.3345, 0.5503], ["C", 0.1667, 0.5, 0.5358], ["C", 0.3333, 0.8333, 0.5358], ["C", 0.1667, 1.0, 0.5358], ["C", 0.3333, 0.3333, 0.5358], ["C", 0.5, 0.6667, 0.5358], ["C", 0.5, 0.1667, 0.5358], ["C", 0.6667, 0.5, 0.5358], ["C", 0.8333, 0.8333, 0.5358], ["C", 0.6667, 1.0, 0.5358], ["C", 0.8333, 0.3333, 0.5358], ["C", 0.0, 0.6667, 0.5358], ["C", 0.0, 0.1667, 0.5358], ["Si", 0.1667, 0.5, 0.494], ["Si", 0.3333, 0.8333, 0.494], ["Si", 0.1667, 1.0, 0.494], ["Si", 0.3333, 0.3333, 0.494], ["Si", 0.5, 0.6667, 0.494], ["Si", 0.5, 0.1667, 0.494], ["Si", 0.6667, 0.5, 0.494], ["Si", 0.8333, 0.8333, 0.494], ["Si", 0.6667, 1.0, 0.494], ["Si", 0.8333, 0.3333, 0.494], ["Si", 0.0, 0.6667, 0.494], ["Si", 0.0, 0.1667, 0.494], ["C", 0.1667, 0.6667, 0.4801], ["C", 0.3333, 0.0, 0.4801], ["C", 0.1667, 0.1667, 0.4801], ["C", 0.3333, 0.5, 0.4801], ["C", 0.5, 0.8333, 0.4801], ["C", 0.5, 0.3333, 0.4801], ["C", 0.6667, 0.6667, 0.4801], ["C", 0.8333, 0.0, 0.4801], ["C", 0.6667, 0.1667, 0.4801], ["C", 0.8333, 0.5, 0.4801], ["C", 0.0, 0.8333, 0.4801], ["C", 0.0, 0.3333, 0.4801], ["Si", 0.1667, 0.6667, 0.4384], ["Si", 0.3333, 0.0, 0.4384], ["Si", 0.1667, 0.1667, 0.4384], ["Si", 0.3333, 0.5, 0.4384], ["Si", 0.5, 0.8333, 0.4384], ["Si", 0.5, 0.3333, 0.4384], ["Si", 0.6667, 0.6667, 0.4384], ["Si", 0.8333, 0.0, 0.4384], ["Si", 0.6667, 0.1667, 0.4384], ["Si", 0.8333, 0.5, 0.4384], ["Si", 0.0, 0.8333, 0.4384], ["Si", 0.0, 0.3333, 0.4384], ["C", 1.0, 0.5, 0.4246], ["C", 0.1667, 0.8333, 0.4246], ["C", 0.0, 0.0, 0.4246], ["C", 0.1667, 0.3333, 0.4246], ["C", 0.3333, 0.6667, 0.4246], ["C", 0.3333, 0.1667, 0.4246], ["C", 0.5, 0.5, 0.4246], ["C", 0.6667, 0.8333, 0.4246], ["C", 0.5, 1.0, 0.4246], ["C", 0.6667, 0.3333, 0.4246], ["C", 0.8333, 0.6667, 0.4246], ["C", 0.8333, 0.1667, 0.4246], ["Si", 1.0, 0.5, 0.3828], ["Si", 0.1667, 0.8333, 0.3828], ["Si", 0.0, 0.0, 0.3828], ["Si", 0.1667, 0.3333, 0.3828], ["Si", 0.3333, 0.6667, 0.3828], ["Si", 0.3333, 0.1667, 0.3828], ["Si", 0.5, 0.5, 0.3828], ["Si", 0.6667, 0.8333, 0.3828], ["Si", 0.5, 1.0, 0.3828], ["Si", 0.6667, 0.3333, 0.3828], ["Si", 0.8333, 0.6667, 0.3828], ["Si", 0.8333, 0.1667, 0.3828], ["C", 0.1667, 0.6667, 0.3689], ["C", 0.3333, 0.0, 0.3689], ["C", 0.1667, 0.1667, 0.3689], ["C", 0.3333, 0.5, 0.3689], ["C", 0.5, 0.8333, 0.3689], ["C", 0.5, 0.3333, 0.3689], ["C", 0.6667, 0.6667, 0.3689], ["C", 0.8333, 0.0, 0.3689], ["C", 0.6667, 0.1667, 0.3689], ["C", 0.8333, 0.5, 0.3689], ["C", 0.0, 0.8333, 0.3689], ["C", 0.0, 0.3333, 0.3689], ["H", 0.1667, 0.6667, 0.3452], ["H", 0.3333, 0.0, 0.3452], ["H", 0.1667, 0.1667, 0.3452], ["H", 0.3333, 0.5, 0.3452], ["H", 0.5, 0.8333, 0.3452], ["H", 0.5, 0.3333, 0.3452], ["H", 0.6667, 0.6667, 0.3452], ["H", 0.8333, 0.0, 0.3452], ["H", 0.6667, 0.1667, 0.3452], ["H", 0.8333, 0.5, 0.3452], ["H", 0.0, 0.8333, 0.3452], ["H", 0.0, 0.3333, 0.3452], ["Si", 0.9992, 0.4978, 0.0019], ["Si", 0.1672, 0.8312, 0.9982], ["Si", 0.9973, 0.9944, 0.9997], ["Si", 0.1658, 0.3324, 0.0013], ["Si", 0.3343, 0.6666, 0.0026], ["Si", 0.3318, 0.1655, 0.9996], ["Si", 0.4989, 0.5012, 0.0005], ["Si", 0.662, 0.831, 0.9985], ["Si", 0.4994, 0.9996, 0.9972], ["Si", 0.6604, 0.334, 0.9989], ["Si", 0.8349, 0.6639, 0.9995], ["Si", 0.8318, 0.1673, 0.9987], ["C", 0.166, 0.6664, 0.0143], ["C", 0.3331, 0.9984, 0.0124], ["C", 0.1639, 0.1641, 0.0132], ["C", 0.3315, 0.4986, 0.0149], ["C", 0.4998, 0.8351, 0.0135], ["C", 0.4967, 0.3326, 0.0141], ["C", 0.6687, 0.6677, 0.0132], ["C", 0.8311, 0.9989, 0.0124], ["C", 0.6646, 0.1668, 0.0121], ["C", 0.8311, 0.4969, 0.0135], ["C", 0.001, 0.831, 0.0133], ["C", 0.9983, 0.3308, 0.0143], ["Si", 0.1665, 0.6673, 0.0558], ["Si", 0.3335, 0.9994, 0.0548], ["Si", 0.1661, 0.1662, 0.0554], ["Si", 0.3328, 0.4993, 0.0561], ["Si", 0.5004, 0.8344, 0.0554], ["Si", 0.4994, 0.333, 0.0555], ["Si", 0.6675, 0.6673, 0.0551], ["Si", 0.8326, 0.9996, 0.0548], ["Si", 0.6659, 0.1664, 0.0547], ["Si", 0.8324, 0.4992, 0.0555], ["Si", 0.0003, 0.8329, 0.0552], ["Si", 0.9993, 0.3324, 0.0558], ["C", 0.1667, 0.5, 0.0694], ["C", 0.3333, 0.8333, 0.0694], ["C", 0.1667, 1.0, 0.0694], ["C", 0.3333, 0.3333, 0.0694], ["C", 0.5, 0.6667, 0.0694], ["C", 0.5, 0.1667, 0.0694], ["C", 0.6667, 0.5, 0.0694], ["C", 0.8333, 0.8333, 0.0694], ["C", 0.6667, 1.0, 0.0694], ["C", 0.8333, 0.3333, 0.0694], ["C", 0.0, 0.6667, 0.0694], ["C", 0.0, 0.1667, 0.0694], ["Si", 0.1667, 0.5, 0.1112], ["Si", 0.3333, 0.8333, 0.1112], ["Si", 0.1667, 1.0, 0.1112], ["Si", 0.3333, 0.3333, 0.1112], ["Si", 0.5, 0.6667, 0.1112], ["Si", 0.5, 0.1667, 0.1112], ["Si", 0.6667, 0.5, 0.1112], ["Si", 0.8333, 0.8333, 0.1112], ["Si", 0.6667, 1.0, 0.1112], ["Si", 0.8333, 0.3333, 0.1112], ["Si", 0.0, 0.6667, 0.1112], ["Si", 0.0, 0.1667, 0.1112], ["C", 0.1667, 0.6667, 0.1251], ["C", 0.3333, 0.0, 0.1251], ["C", 0.1667, 0.1667, 0.1251], ["C", 0.3333, 0.5, 0.1251], ["C", 0.5, 0.8333, 0.1251], ["C", 0.5, 0.3333, 0.1251], ["C", 0.6667, 0.6667, 0.1251], ["C", 0.8333, 0.0, 0.1251], ["C", 0.6667, 0.1667, 0.1251], ["C", 0.8333, 0.5, 0.1251], ["C", 0.0, 0.8333, 0.1251], ["C", 0.0, 0.3333, 0.1251], ["Si", 0.1667, 0.6667, 0.1668], ["Si", 0.3333, 0.0, 0.1668], ["Si", 0.1667, 0.1667, 0.1668], ["Si", 0.3333, 0.5, 0.1668], ["Si", 0.5, 0.8333, 0.1668], ["Si", 0.5, 0.3333, 0.1668], ["Si", 0.6667, 0.6667, 0.1668], ["Si", 0.8333, 0.0, 0.1668], ["Si", 0.6667, 0.1667, 0.1668], ["Si", 0.8333, 0.5, 0.1668], ["Si", 0.0, 0.8333, 0.1668], ["Si", 0.0, 0.3333, 0.1668], ["C", 1.0, 0.5, 0.1806], ["C", 0.1667, 0.8333, 0.1806], ["C", 0.0, 0.0, 0.1806], ["C", 0.1667, 0.3333, 0.1806], ["C", 0.3333, 0.6667, 0.1806], ["C", 0.3333, 0.1667, 0.1806], ["C", 0.5, 0.5, 0.1806], ["C", 0.6667, 0.8333, 0.1806], ["C", 0.5, 1.0, 0.1806], ["C", 0.6667, 0.3333, 0.1806], ["C", 0.8333, 0.6667, 0.1806], ["C", 0.8333, 0.1667, 0.1806], ["Si", 1.0, 0.5, 0.2224], ["Si", 0.1667, 0.8333, 0.2224], ["Si", 0.0, 0.0, 0.2224], ["Si", 0.1667, 0.3333, 0.2224], ["Si", 0.3333, 0.6667, 0.2224], ["Si", 0.3333, 0.1667, 0.2224], ["Si", 0.5, 0.5, 0.2224], ["Si", 0.6667, 0.8333, 0.2224], ["Si", 0.5, 1.0, 0.2224], ["Si", 0.6667, 0.3333, 0.2224], ["Si", 0.8333, 0.6667, 0.2224], ["Si", 0.8333, 0.1667, 0.2224], ["C", 0.1667, 0.6667, 0.2364], ["C", 0.3333, 0.0, 0.2364], ["C", 0.1667, 0.1667, 0.2364], ["C", 0.3333, 0.5, 0.2364], ["C", 0.5, 0.8333, 0.2364], ["C", 0.5, 0.3333, 0.2364], ["C", 0.6667, 0.6667, 0.2364], ["C", 0.8333, 0.0, 0.2364], ["C", 0.6667, 0.1667, 0.2364], ["C", 0.8333, 0.5, 0.2364], ["C", 0.0, 0.8333, 0.2364], ["C", 0.0, 0.3333, 0.2364], ["H", 0.1667, 0.6667, 0.26], ["H", 0.3333, 0.0, 0.26], ["H", 0.1667, 0.1667, 0.26], ["H", 0.3333, 0.5, 0.26], ["H", 0.5, 0.8333, 0.26], ["H", 0.5, 0.3333, 0.26], ["H", 0.6667, 0.6667, 0.26], ["H", 0.8333, 0.0, 0.26], ["H", 0.6667, 0.1667, 0.26], ["H", 0.8333, 0.5, 0.26], ["H", 0.0, 0.8333, 0.26], ["H", 0.0, 0.3333, 0.26], ["O", 0.6507, 0.1049, 0.6944], ["Dy", 0.9898, 0.1359, 0.9352], ["O", 0.739, 0.7302, 0.8552], ["O", 0.3339, 0.4973, 0.7145], ["O", 0.8476, 0.6599, 0.9632], ["Ga", 0.1877, 0.4438, 0.7952], ["O", 0.0553, 0.3627, 0.7646], ["O", 0.1691, 0.8242, 0.9615], ["O", 0.6661, 0.839, 0.6431], ["Ga", 0.4118, 0.0531, 0.7828], ["O", 0.6269, 0.3073, 0.8485], ["O", 0.092, 0.7165, 0.8476], ["Ga", 0.6987, 0.0159, 0.6641], ["O", 0.6916, 0.6808, 0.6922], ["Dy", 0.7401, 0.551, 0.7327], ["O", 0.2455, 0.081, 0.8563], ["O", 0.9802, 0.721, 0.7506], ["Dy", 0.238, 0.0012, 0.9272], ["Dy", 0.4498, 0.3536, 0.9321], ["O", 0.5852, 0.8945, 0.7568], ["O", 0.8814, 0.5546, 0.6957], ["O", 0.4628, 0.8094, 0.6997], ["Dy", 0.1995, 0.8561, 0.7298], ["O", 0.0082, 0.8252, 0.9076], ["Dy", 0.4071, 0.6617, 0.7476], ["O", 0.201, 0.205, 0.9123], ["O", 0.1709, 0.6924, 0.6915], ["Dy", 0.726, 0.9429, 0.8672], ["O", 0.5136, 0.5034, 0.6414], ["Ga", 0.6278, 0.9741, 0.7937], ["O", 0.2227, 0.6036, 0.8148], ["O", 0.8748, 0.4423, 0.809], ["Dy", 0.4618, 0.6146, 0.6759], ["O", 0.4352, 0.0327, 0.7422], ["Dy", 0.0924, 0.7014, 0.7976], ["O", 0.7324, 0.7228, 0.7658], ["O", 0.1609, 0.3372, 0.9637], ["Ga", 0.0226, 0.6833, 0.6668], ["O", 0.6933, 0.1258, 0.881], ["O", 0.4764, 0.1832, 0.9098], ["O", 0.1745, 0.8351, 0.6408], ["Dy", 0.5021, 0.1798, 0.6779], ["O", 0.8411, 0.1672, 0.6417], ["Dy", 0.7646, 0.7611, 0.9329], ["O", 0.0285, 0.0494, 0.7589], ["Ga", 0.3346, 0.826, 0.6677], ["O", 0.5753, 0.3804, 0.7024], ["Ga", 0.8721, 0.3279, 0.7765], ["Ga", 0.1757, 0.5047, 0.9493], ["Dy", 0.9897, 0.6299, 0.93], ["O", 0.3589, 0.4774, 0.777], ["O", 0.4938, 0.5073, 0.9653], ["O", 0.1542, 0.3239, 0.6429], ["Ga", 0.7375, 0.7269, 0.8107], ["O", 0.0118, 0.4985, 0.9654], ["O", 0.4962, 0.7473, 0.8818], ["Dy", 0.7037, 0.5021, 0.6646], ["O", 0.8164, 0.9615, 0.9099], ["O", 0.5076, 0.2522, 0.7899], ["Dy", 0.0293, 0.4925, 0.7187], ["O", 0.3327, 0.6608, 0.9661], ["O", 0.8368, 0.1768, 0.962], ["O", 0.3274, 0.1644, 0.9636], ["O", 0.6357, 0.5276, 0.8091], ["O", 0.6453, 0.3372, 0.9628], ["Dy", 0.9614, 0.0779, 0.804], ["Dy", 0.1663, 0.2672, 0.729], ["O", 0.3957, 0.4537, 0.8557], ["Ga", 0.019, 0.1882, 0.6693], ["O", 0.4903, 0.995, 0.8136], ["O", 0.3304, 0.1507, 0.642], ["O", 0.854, 0.701, 0.6406], ["O", 0.1637, 0.1513, 0.6909], ["O", 0.197, 0.6053, 0.9154], ["Dy", 0.8452, 0.3473, 0.8652], ["O", 0.8015, 0.1514, 0.7938], ["Dy", 0.0268, 0.8749, 0.8596], ["O", 0.6481, 0.8257, 0.9623], ["Dy", 0.4061, 0.3659, 0.8117], ["O", 0.9937, 0.9838, 0.9631], ["O", 0.5047, 0.989, 0.6433], ["Dy", 0.1716, 0.2534, 0.8663], ["O", 0.0189, 0.8466, 0.6868], ["Ga", 0.5563, 0.9787, 0.7239], ["O", 0.5034, 0.998, 0.9601], ["O", 0.8449, 0.4176, 0.9085], ["Dy", 0.4564, 0.0891, 0.8657], ["Dy", 0.2331, 0.6353, 0.8646], ["O", 0.8499, 0.0091, 0.6851], ["O", 0.075, 0.3989, 0.8671], ["Dy", 0.4348, 0.8083, 0.9284], ["Ga", 0.6788, 0.3806, 0.8118], ["O", 0.6018, 0.5654, 0.9089], ["O", 0.338, 0.8952, 0.8979], ["O", 0.9854, 0.5242, 0.6423], ["O", 0.9447, 0.8409, 0.8075], ["Ga", 0.9306, 0.8526, 0.7634], ["O", 0.22, 0.9222, 0.7813], ["O", 0.0242, 0.3027, 0.7019], ["O", 0.3112, 0.9757, 0.6877], ["O", 0.7084, 0.889, 0.8155], ["Ga", 0.8472, 0.8426, 0.6726], ["Ga", 0.1698, 0.0133, 0.6662], ["O", 0.9611, 0.0552, 0.8529], ["O", 0.0103, 0.0026, 0.6413], ["O", 0.8223, 0.4052, 0.747], ["O", 0.1634, 0.2776, 0.8149], ["Ga", 0.557, 0.6073, 0.873], ["Dy", 0.6786, 0.2077, 0.9313], ["O", 0.2085, 0.6687, 0.7517], ["O", 0.6456, 0.3067, 0.6405], ["O", 0.3422, 0.6808, 0.643]]}, "definitions": "The barrier for holes is the channel's valence edge less the insulator's, and that for electrons is the insulator's conduction edge less the channel's. By our own rule, the glass's valence edge passes over one filled level for every 20 anions, which in oxides usually puts it 0.2 to 0.7 eV under the highest, and with nitrogen can put it further. Its conduction edge passes over up to as many empty levels that are spread over fewer than ten atoms.", "run_times": ["r²SCAN and HSE06 on the channel's crystal in our DFT code (8 atoms): 8 s on 16 vCPUs (Intel Xeon).", "melt, quench and vibrations of the glass with PET-MAD, 6 runs (105 atoms): 1,174 to 2,427 s each on 4 vCPUs (AMD EPYC, Intel Xeon).", "r²SCAN relaxation of the glass in our DFT code, 6 runs (105 atoms): 135 to 325 s each on 16 vCPUs (AMD EPYC, Intel Xeon).", "levels of the glass in our DFT code, once with HSE06 and twice with dielectric-dependent PBE0, 6 runs (105 atoms): 336 to 485 s each on 16 vCPUs (AMD EPYC, Intel Xeon).", "melt and quench of the insulator on the channel with PET-MAD, 10 runs (280 atoms): 1,109 to 2,265 s each on 16 vCPUs (AMD EPYC).", "r²SCAN relaxation of the stack in our DFT code, 10 runs (376 atoms): 251 to 474 s each on 16 vCPUs (AMD EPYC, Intel Xeon)."]}